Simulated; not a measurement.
{"formula": "VSi2", "space_group": "P6_422", "property": "sound speeds, the Debye temperature, and rough estimates of the thermal conductivity", "method": {"name": "Christoffel's equation for sound, starting from the crystal as relaxed in rev-vdW-DF2", "program": "VASP 6.6.1", "run_in": "rev-vdW-DF2", "by_quantity": ["Debye temperature, longitudinal speed of sound, transverse speed of sound: rev-vdW-DF2, from the elastic constants"], "in_general": "The elastic constants, from strained cells in the ground state's own method, give the speeds and the Debye temperature. Cahill's model gives the conductivity of a glass, and Slack's formula a rough one for the crystal, with no scattering calculated and the anharmonicity guessed from Poisson's ratio. In our test on 51 measured crystals, with r²SCAN's elastic constants, Slack's was typically off by a factor of 2.6, either way. The ground state's own program gives the stresses. Our own scripts fit the elastic constants to them, and apply the published formulas."}, "structure": {"cell": {"a": 4.559, "c": 6.357}, "sites": [["V", "3c", 0.5, 0, 0], ["Si", "6i", 0.1631, 0.3262, 0]], "relaxed_in": "rev-vdW-DF2", "starting_structure": "a measured one from the Crystallography Open Database"}, "values": {"longitudinal_sound_speed_of_a_polycrystal_in_km/s": 8.93, "shear_sound_speed_of_a_polycrystal_in_km/s": 5.64, "Debye_mean_of_the_sound_speeds_in_km/s": 6.2, "highest_sound_speed_in_any_direction_in_km/s": 9.65, "lowest_sound_speed_in_any_direction_in_km/s": 5.38, "acoustic_impedance_of_a_polycrystal_in_MRayl": 41.7, "Debye_temperature_from_the_elastic_constants_in_K": 791, "least_lattice_thermal_conductivity_at_300_K_by_Cahill's_model_in_W/(m_K)": 1.47, "lattice_thermal_conductivity_at_300_K_by_Slack's_formula_in_W/(m_K)": null}, "notes_on_the_results": {"notes": ["Sound, from the elastic constants by VASP's rev-vdW-DF2: in a polycrystal 8.93 km/s lengthwise and 5.64 in shear, from a bulk modulus of 175 GPa, a shear modulus of 148 GPa and a density of 4.66 g/cm³. Its acoustic impedance is 41.7 MRayl.", "The three waves' speeds in km/s are 8.86, 5.75 and 5.38 along a; 9.65, 5.38 and 5.38 along c. Over all directions they range from 5.38 to 9.65.", "Debye temperature: 791 K, from a mean speed of 6.20 km/s, which is over the single crystal's directions and weights the slowest waves most.", "Cahill's model gives 1.47 W/(m K) at 300 K for the conductivity that its lattice would have as a glass, which is roughly the least that it could have.", "In rev-vdW-DF2 it is a metal, whose electrons carry and scatter heat, so Slack's estimate is left out."]}, "run_times": {"this_calculation": ["The learned potential PET-OMat, finite-difference Hessian to precondition DFT's relaxation, 4 runs (9 atoms): 9 to 10 s each on 4 vCPUs (AMD EPYC), summing to 39 s.", "VASP, rev-vdW-DF2 relaxation in a fixed cell for the elastic constants, 4 runs (9 atoms, 1,521 k-points): from 2.6 min (2 steps) to 12 min (3 steps) on 16 vCPUs, summing to 31 min.", "Together these used 8.2 vCPU-hours."]}}